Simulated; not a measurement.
{"formula": "Ca4Au2Bi5", "space_group": "P2/m", "property": "optical response and colour of a metal", "method": {"name": "r²SCAN+rVV10", "program": "dft", "known_error": "In our tests on 21 metals, its reflectance near 633 nm missed the measured one by 4 percentage points in the median, but by 19 to 28 in copper, TiN and AuAl₂, and in an earlier test by 38 in VN."}, "notes": ["The spectrum is that of independent particles, without local fields or spin–orbit coupling. The free electrons' damping isn't calculated, but taken as 0.1 eV. The transitions between bands are smeared by 0.1 eV, and their lifetimes, which would smooth peaks and dips, are left out.", "A reflectance is a flat surface's at normal incidence, and the colour is that of its mirror reflection in daylight. They and ε are means over polarisations. The film is free-standing and has that mean ε, and the sunlight is AM1.5G. The sphere is far smaller than the wavelength, and a value for a range is a mean over photon energy.", "The lowest plasmon is taken as the first energy at which ε₁ rises through zero with an ε₂ under 2, or under 5 if that zero is sharp. The strongest peak of energy loss can lie far higher. Over 8 eV ε₁ often grazes zero, so the plasmon can be many eV wide, and another zero could have counted. Its energy hasn't been tested against measurement."], "values": {"unscreened_plasma_energy_of_free_electrons_eV": 5.29, "least_unscreened_plasma_energy_over_polarisations_eV": 3.02, "polarisation_of_plasmon_and_onset": "in the direction in which the crystal conducts best", "lowest_plasmon_eV": 11.77, "interband_onset_eV": null, "reflectance_percent": {"450 nm": 55, "550 nm": 66, "633 nm": 69, "650 nm": 70}, "permittivity_at_633_nm": {"ε1": -7.3, "ε2": 12}, "interband_ε2": {"0.5 eV": 41, "0.75 eV": 36, "1 eV": 26, "1.25 eV": 23, "1.5 eV": 20, "2 eV": 12, "3 eV": 8.1, "5 eV": 6.5}, "plasmonic_quality_−ε1/ε2_at_633_nm": 0.59, "colour_CIELAB": {"L*": 85, "a*": -2, "b*": 10, "C*": 10}, "sunlight_absorbed_by_an_opaque_piece_percent": 31, "daylight_through_a_10_nm_film_percent": 33, "width_of_hyperbolic_range_eV": 0.0, "absorption_of_a_small_sphere_in_water_um2_per_um3": {"400 to 700 nm": 30, "700 to 1350 nm": 3.4}, "mean_interband_ε2_from_800_to_2500_nm": 28}, "structure": {"cell": {"a": 8.356, "b": 3.585, "c": 10.242, "beta": 90.69}, "sites": [["Ca", "2m", 0.2584, 0, 0.5741], ["Ca", "2m", 0.3196, 0, 0.1263], ["Au", "2n", 0.4259, 0.5, 0.3775], ["Bi", "1b", 0, 0.5, 0], ["Bi", "2n", 0.0767, 0.5, 0.3213], ["Bi", "2n", 0.3426, 0.5, 0.8391]], "relaxed_in": "r²SCAN+rVV10", "starting_structure": "a calculated one from the Alexandria database"}, "ground_state": {"method": "r²SCAN+rVV10", "program": "dft", "energy_above_hull_meV_per_atom": 100, "magnetic_order": "none"}, "notes_on_the_results": {"notes": ["The free electrons' plasma energy is 5.29 eV (7.8 along b, 3.8 at 39° from a and 3.0 at 40° from c). The plasmon is given for light polarised in the direction in which the crystal conducts best. That polarisation's ε₁ first rises through zero at 3.10 eV, but with an ε₂ of 3.3 that is too damped to count as a plasmon. With such a loss a zero counts only if its width is under a fifth of its energy, and this one's width is 1.27 eV. The lowest zero that is sharp, or has little loss, is the plasmon at 11.77 eV.", "For light polarised in the direction in which the crystal conducts best, the ε₂ of the transitions between bands is already over 1 at 0.3 eV, the lowest energy that is looked at, so no onset is given. A clear window, in which it stays under 1 just above the plasmon, is looked for only where the plasmon lies under 5 eV.", "At 633 nm, by axis, ε is −13 + 2.2i along b, −8.3 + 17i nearly perpendicular to the ab plane and −0.12 + 18i at 3° from a. Depending on the polarisation, the reflectance runs from 52 to 92%, a contrast of 40 points.", "Between 0.5 and 5 eV, a small sphere of it in water absorbs with its most prominent peak at 2.71 eV, where its cross-section for each volume is 59 μm² per μm³ and ε is −3.3 + 2.2i for the polarisation that absorbs most. By 5 eV that cross-section has risen further, to 76. The sphere's plasmon needs ε₁ near −3.5 and a small ε₂.", "From 0.82 eV to 1.57 eV, ε₁ is negative for one polarisation and positive for another, and that is the widest of several such stretches. But to count as hyperbolic it has to be larger in size than ε₂ in both, and no such range is 0.05 eV wide. Within that stretch it comes nearest at 1.40 eV, where ε is −32 + 4.2i along b and 5.9 + 28i at 40° from a."]}, "run_times": {"this_property": ["r²SCAN+rVV10 single point with independent-particle optics (11 atoms, 192 k-points, 96-point k-mesh for the optics, 183 bands, k·p interpolation between the k-points): 72 s on 16 vCPUs (Intel Xeon)."]}}